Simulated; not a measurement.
{"formula": "Cs5NaBr6", "space_group": "C2/m", "property": "relaxed structure and formation energy", "method": {"name": "r²SCAN+rVV10", "program": "dft"}, "notes": ["A learned potential took the relaxation's first steps, and DFT finished it. No distortion of lower symmetry was looked for, except any that an order of spins or orbitals brings, so the crystal may be unstable against one.", "The hull is built from a list of measured and predicted phases of these elements, in the same method. Most of those were relaxed by a learned potential and then loosely by DFT, which in a few left the potential's cell as it was.", "A label such as Cs1 counts that element's sites, in the structure's order.", "The formation energy is relative to bcc Cs, bcc Na and solid Br₂.", "Our list of phases has no other structure of this formula, so none was compared.", "The gap of a halide in r²SCAN+rVV10 is typically 25 to 35% too narrow, by our tests."], "structure": {"cell": {"a": 8.639, "b": 14.842, "c": 8.553, "beta": 109.68}, "sites": [["Cs", "2a", 0, 0, 0], ["Cs", "4g", 0, 0.3236, 0], ["Cs", "4h", 0, 0.1636, 0.5], ["Na", "2d", 0, 0.5, 0.5], ["Br", "4i", 0.2802, 0, 0.739], ["Br", "8j", 0.2237, 0.3502, 0.7261]], "relaxed_in": "r²SCAN+rVV10", "before_relaxation": {"source": "a calculated one from the Alexandria database", "space_group": "C2/m", "cell": {"a": 8.808, "b": 15.275, "c": 8.778, "beta": 109.68}, "sites": [["Cs", "2a", 0, 0, 0], ["Cs", "4g", 0, 0.3304, 0], ["Cs", "4h", 0, 0.1661, 0.5], ["Na", "2d", 0, 0.5, 0.5], ["Br", "4i", 0.2785, 0, 0.7286], ["Br", "8j", 0.231, 0.347, 0.7336]]}}, "values": {"formation_energy_eV_per_atom": -1.947, "energy_above_hull_meV_per_atom": 70, "cohesive_energy_eV_per_atom": 3.11, "band_gap_eV": 4.68, "gap_is_direct": true, "least_direct_gap_eV": 4.68, "density_g_per_cm3": 3.75, "volume_Å3_per_atom": 43.03, "magnetic_order": "none", "dimensions_of_bonding": 3, "is_polar": false, "nearest_neighbours_Å": {"Na–Br": 3.15, "Cs–Br": 3.52}, "neighbours": {"Cs1": "6 Br (4 at 3.52 and 2 at 3.81 Å) [CsBr₆ octahedron, angles 78 to 102°]", "Cs2": "6 Br (2 at 3.53, 2 at 3.55 and 2 at 3.75 Å) [CsBr₆ octahedron, angles 78 to 97°]", "Cs3": "6 Br at 3.55 Å [CsBr₆ octahedron, angles 78 to 96°]", "Na": "6 Br (4 at 3.15 and 2 at 3.22 Å) [NaBr₆ octahedron]", "Br1": "1 Na at 3.22 Å and 5 Cs (4 at 3.55 and 1 at 3.81 Å)", "Br2": "1 Na at 3.15 Å and 5 Cs at 3.52 to 3.75 Å"}, "lowest_mixture_of_other_formulas": [{"formula": "CsBr", "space_group": "Pm-3m", "share_of_atoms": 0.833, "formation_energy_eV_per_atom": -2.06, "structure_is_from": "the Materials Project"}, {"formula": "NaBr", "space_group": "Fm-3m", "share_of_atoms": 0.167, "formation_energy_eV_per_atom": -1.8, "structure_is_from": "the Materials Project"}], "energy_above_that_mixture_meV_per_atom": 70}, "notes_on_the_results": {"notes": ["The relaxed crystal is itself among the listed phases, one from Alexandria.", "No moments survive from a start with parallel spins.", "The band gap is direct, at Γ."], "on_the_method": {"known_error": "On compounds with a large volume per atom in our tests, it missed measured formation enthalpies by 0.06 eV per atom and volumes by 1.7% on average. Its competing phases and elements may have used any of our builds. Put on one zero, their energies agreed within 0.13 meV per atom in nine of ten, but about one magnetic run in fifty ended in another state."}}, "run_times": {"relaxation_and_ground_state": ["The learned potential PET-MAD, first guess at the structure, which DFT may not use (12 atoms): 11 s on 4 vCPUs (Intel Xeon).", "r²SCAN+rVV10 single point (12 atoms, 3×3×3 k-mesh, spin-polarised): 19 s on 16 vCPUs (Intel Xeon).", "r²SCAN+rVV10 relaxation, 2 runs (12 atoms): 6 s (100 k-points, 2 steps) and 13 s (3×3×3 k-mesh, 6 steps) on 16 vCPUs.", "r²SCAN+rVV10 single point with band energies, 3 runs (12 atoms, 3×3×3 k-mesh): from 8 s (bands at 17 k-points) to 13 s (bands at 75 k-points) on 16 vCPUs (Intel Xeon), summing to 31 s.", "Together these used 19 vCPU-minutes."]}}